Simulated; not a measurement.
{"formula": "RbCaAlTe3", "space_group": "Cmcm", "property": "orbital make-up of the electronic states", "method": {"name": "r²SCAN+rVV10, with Löwdin's projections of the states", "program": "our DFT code", "known_error": "In our tests on 61 crystals, our DFT code and VASP agreed within 0.05 eV on a centre and 1 point on a share nine times in ten, but another choice of orbitals often changes a share by 10 to 60% of itself, and typically moves a centre by 0.1 eV, or by 0.3 for an early metal's d and 0.7 for a metal's p."}, "notes": ["Our DFT code projects the states on free atoms' orbitals, made orthogonal by Löwdin's method, and our own script averages over energy, so counts and shares are approximate.", "A shell's centre is the mean energy of the middle 80% of its filled states, over all its element's atoms, and its marks are the means around their 10% and 90% points. Its count includes its share of the bonds, so a formally empty shell has one too.", "Energies are from the valence-band top, and states are counted down to −17 eV. A shell may have gaps between its marks, so its centre is a mean and needn't be a level. Weight in a distant band can pull a mark far out, and the centre too.", "The shares of the highest filled and the lowest empty state are means over any states that are degenerate with them. Those within 0.3 eV can differ, since a flatter band nearby can outweigh that state.", "The empty d shell of Ca is projected on for the shares, and not for the counts.", "The d shell of Ca is wide enough to take in part of the neighbours' states, so its weight in the filled states can be too high.", "These states are calculated without spin–orbit coupling, which would split Rb 4p and Te 5p.", "The remaining notes are on the crystal's structure and ground state.", "The gap in r²SCAN+rVV10 is typically 20 to 30% too narrow, by our tests.", "With spin–orbit coupling a gap in r²SCAN+rVV10 is usually too narrow, so it needn't be nearer the real one than the gap without."], "caution": "Some of these results are doubtful; see the notes after them.", "structure": {"cell": {"a": 4.391, "b": 16.089, "c": 12.057}, "sites": [["Rb", "4c", 0, 0.2575, 0.25], ["Ca", "4a", 0, 0, 0], ["Al", "4c", 0, 0.5457, 0.25], ["Te", "4c", 0, 0.9416, 0.25], ["Te", "8f", 0, 0.3689, 0.5693]], "relaxed_in": "r²SCAN+rVV10", "starting_structure": "a calculated one from the Open Quantum Materials Database"}, "values": {"filled_shells": {"Rb 4p": {"electrons_per_atom": 6.0, "centre_eV": -11.11, "lower_mark_eV": -11.4, "upper_mark_eV": -10.7}, "Al 3p": {"electrons_per_atom": 1.9, "centre_eV": null, "lower_mark_eV": null, "upper_mark_eV": -1.9}, "Te 5s": {"electrons_per_atom": 1.8, "centre_eV": -10.38, "lower_mark_eV": -11.4, "upper_mark_eV": -7.6}, "Te 5p": {"electrons_per_atom": 4.9, "centre_eV": -1.74, "lower_mark_eV": -3.7, "upper_mark_eV": -0.6}}, "shares_within_0.3_eV_of_the_valence_band_top_percent": {"Te 5p": 95, "Ca 3d": 2, "Al 3p": 1, "the rest": 3}, "shares_within_0.3_eV_of_the_conduction_band_bottom_percent": {"Al 3p": 26, "Te 5p": 17, "Te 5s": 8, "Ca 3d": 6, "the rest": 44}, "shares_of_the_highest_filled_state_percent": {"Te 5p": 97, "Al 3p": 2, "the rest": 2}, "shares_of_the_lowest_empty_state_percent": {"Al 3p": 21, "Te 5p": 13, "Te 5s": 10, "Ca 3d": 7, "the rest": 48}}, "ground_state": {"method": "r²SCAN+rVV10", "program": "our DFT code", "energy_above_hull_meV_per_atom": 32, "magnetic_order": "none"}, "notes_on_the_results": {"notes": ["Part of Al 3p lies far down, among the s bands, which pull its lower mark down to −10.7 eV, and can pull its centre too, which comes out at −4.62 eV, so neither is given as a value.", "The highest energy at which Rb 4p holds most of the states is −10.86 eV, with no empty range between that and the next filled states.", "The rest of the states lies in shells that aren't named, such as most elements' outer s, or in no orbital, as between the atoms. At the conduction-band bottom it is so large that the named shells are a poor description. Most metals' empty p shells aren't projected on, so their neighbours' counts and shares take in part of that weight."]}, "run_times": {"this_property": ["Our DFT code, r²SCAN+rVV10 single point with density of states, 2 runs (12 atoms, 108 k-points, 845-point k-mesh for the density of states): 23 to 68 s each on 16 vCPUs.", "Of these, the runs added for the analysis of the shells (methods run: r²SCAN+rVV10) used 18 vCPU-minutes.", "Of these, the runs added for the analysis of the band edges (methods run: r²SCAN+rVV10) used 6.1 vCPU-minutes.", "A calculation may also rest on runs that weren't added for it."]}}